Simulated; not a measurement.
{"formula": "YbCN2", "space_group": "Pnma", "property": "spin–orbit splittings at the band edges", "method": {"name": "r²SCAN with spin–orbit coupling", "program": "dft", "known_error": "In our tests on 11 semiconductors with no atom heavier than tellurium, r²SCAN's split-off energies were typically 5% under the measured ones (in Carrier and Wei, arXiv:cond-mat/0403409), while its gaps are usually too narrow, and its spin splittings have had only one test against measurement (Sakano et al., arXiv:1205.3005)."}, "notes": ["The bands, and so the gap, were made self-consistent with spin–orbit coupling, with no atom moved.", "The crystal has an inversion, which with time reversal keeps every level twofold, so no band's spins are split.", "Coordinates of k are in the reciprocal axes of the conventional cell.", "The remaining notes are on the crystal's structure and ground state.", "r²SCAN binds trivalent Yb too weakly, by about 0.6 eV for each Yb atom beyond its usual error, and divalent YbCl₂ by 0.4, in our tests against measurement.", "r²SCAN puts ytterbium's filled 4f states too high, so the real gap may be much wider than r²SCAN's.", "The ground state's two gaps alone don't show whether spin–orbit coupling has inverted the bands.", "With spin–orbit coupling a gap in r²SCAN is usually too narrow, unless the bands are inverted, so it needn't be nearer the real one than the gap without."], "structure": {"cell": {"a": 11.749, "b": 3.643, "c": 5.14}, "sites": [["Yb", "4c", 0.1314, 0.25, 0.0897], ["C", "4c", 0.3786, 0.25, 0.0933], ["N", "4c", 0.3234, 0.25, 0.8881], ["N", "4c", 0.4314, 0.25, 0.3004]], "relaxed_in": "r²SCAN", "starting_structure": "a guess, made by putting other elements into another crystal's structure, and relaxing or resizing it with learned potentials"}, "values": {"r²SCAN_gap_without_the_coupling_eV": 0.63, "r²SCAN_gap_with_the_coupling_eV": 0.26, "valence_top_at": "near k = (0.02, 0.02, 0.5)", "conduction_bottom_at": "Γ", "valence_spin_splitting_meV": 0, "valence_spin_splitting_coefficient_α_eV_Å": 0, "conduction_spin_splitting_meV": 0, "conduction_spin_splitting_coefficient_α_eV_Å": 0}, "ground_state": {"method": "r²SCAN", "program": "dft", "energy_above_hull_meV_per_atom": 9, "magnetic_order": "none"}, "notes_on_the_results": {"notes": ["Without the coupling, neither edge is a threefold level that lies clear of the other bands, so no split-off energy is given.", "The remaining notes are on the crystal's structure and ground state.", "The crystal lies 9 meV per atom above another structure of this formula, one built by analogy with a form of CaCN₂, in space group R-3m."]}, "run_times": {"this_property": ["r²SCAN+SOC single point with band energies (16 atoms, 72 k-points, with a search for the band edges over many further k-points): 30 s on 16 vCPUs (Intel Xeon)."]}}